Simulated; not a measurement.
{"material": "amorphous Si₉₄Y₆ oxynitride with 48% N", "nominal_atomic_percent": {"N": 29.46, "O": 31.91, "Si": 36.31, "Y": 2.32}, "how_its_cells_were_made": "The learned potential PET-MAD-S 1.6 cooled 6 melts of about 98 atoms (starting temperature 3700 to 4400 K) at 82 to 96 K/ps, with its pressure corrected to DFT's, to 45% of their starting temperature, and then to 300 K in a few ps. VASP, in r²SCAN+rVV10 without spin, then relaxed each glass's atoms and volume at 0 K. Springs kept the hot anions from pairing. So fast a quench leaves more disorder than a real glass has, and the composition may really crystallise or unmix.", "cell": "Number 2 of 6. One cell's values scatter about the glass's.", "atoms_in_the_cell": {"N": 29, "O": 31, "Si": 35, "Y": 3}, "structure": {"method": "A learned potential's quench, last relaxed in r²SCAN+rVV10 by our DFT code.", "cubic_cell_side_angstrom": 10.478, "positions_angstrom": {"N": [[8.07, 3.42, 6.51], [0.94, 10.48, 9.92], [8.88, 2.44, 2.56], [2.76, 5.34, 9.4], [6.68, 0.25, 8.45], [3.46, 1.31, 1.64], [7.93, 4.76, 4.05], [2.11, 2.68, 9.2], [4.11, 7.38, 0.7], [8.13, 8.64, 6.93], [7.5, 10.38, 2.93], [0.46, 2.75, 7.05], [8.42, 0.42, 0.22], [2.12, 3.86, 2.58], [4.87, 3.34, 10.18], [4.01, 3.75, 7.5], [3.94, 8.02, 3.34], [2.13, 6.27, 1.64], [7.0, 0.58, 5.84], [0.06, 8.41, 1.2], [9.5, 8.48, 9.43], [0.49, 8.71, 6.9], [9.57, 6.61, 5.47], [5.38, 9.05, 6.5], [10.47, 4.81, 8.95], [1.5, 7.41, 9.6], [2.87, 9.69, 5.43], [6.24, 8.89, 0.22], [10.21, 0.45, 2.35]], "O": [[4.37, 5.38, 2.95], [3.78, 0.76, 9.61], [10.31, 3.97, 4.9], [5.88, 0.93, 0.59], [7.36, 7.98, 4.42], [4.3, 6.49, 6.5], [5.65, 4.27, 5.62], [10.46, 5.73, 3.07], [8.05, 7.97, 1.83], [9.49, 0.23, 8.07], [6.13, 5.88, 0.09], [8.89, 6.25, 0.23], [3.77, 2.69, 3.91], [5.32, 7.36, 8.67], [1.4, 1.73, 3.8], [1.76, 9.39, 3.05], [6.58, 2.32, 3.83], [6.59, 3.85, 1.8], [9.98, 2.3, 9.6], [7.89, 4.01, 10.07], [3.1, 8.47, 7.77], [5.13, 0.04, 4.07], [1.3, 6.14, 7.06], [4.37, 1.21, 6.33], [2.09, 0.45, 7.61], [3.07, 4.66, 5.19], [10.45, 4.34, 0.98], [9.64, 1.56, 5.03], [9.69, 8.79, 3.7], [1.66, 7.37, 4.82], [7.16, 6.14, 6.31]], "Si": [[8.61, 0.84, 1.86], [6.86, 9.84, 7.0], [4.51, 10.24, 5.61], [6.81, 10.37, 10.08], [6.37, 4.29, 0.26], [9.06, 7.8, 0.55], [2.07, 9.43, 6.94], [2.62, 2.2, 2.76], [2.68, 6.62, 0.07], [5.58, 7.41, 10.26], [4.46, 1.72, 0.33], [0.61, 8.77, 10.11], [1.01, 5.03, 2.02], [7.53, 3.4, 3.04], [3.48, 3.82, 9.1], [6.68, 0.75, 4.23], [4.55, 7.84, 7.35], [7.25, 4.63, 5.66], [3.68, 6.75, 2.3], [1.27, 5.95, 8.67], [4.29, 4.9, 6.32], [9.37, 4.77, 10.29], [9.62, 2.91, 6.02], [0.25, 9.34, 2.57], [8.12, 8.77, 3.24], [9.51, 9.09, 7.81], [8.05, 7.38, 5.79], [10.21, 1.69, 3.52], [0.6, 7.19, 6.03], [0.51, 3.18, 8.64], [3.41, 4.28, 3.64], [2.22, 0.95, 9.2], [2.59, 8.55, 4.18], [9.76, 0.7, 9.62], [9.57, 5.29, 4.32]], "Y": [[4.77, 9.66, 1.92], [2.5, 2.37, 6.11], [6.19, 2.19, 7.24]]}}, "density": {"method": "The volume that VASP's r²SCAN+rVV10 gave after the learned potential's quench.", "known_error": "It was 4% from the measured density (root mean square) in 45 oxide glasses and dense films.", "g_per_cm3": 3.11}, "thermal_conductivity": {"method": "Calculated by the harmonic theory of Allen and Feldman, in r²SCAN+rVV10 without spin, by our plane-wave PAW DFT code. That relaxed the cell's atoms again at its volume, to 0.003 eV/Å, and found its force constants by perturbation theory, at 500 eV and Γ. They were interpolated to 4×4×4 wavevectors, with the long-ranged forces of the Born charges. A mode's diffusivity sums its couplings to the others by the heat flux, and we gave that sum's delta function a Gaussian's standard deviation of 1.7 meV, which is four spacings of the lower half of the modes. The modes have Bose–Einstein statistics, and the structure is frozen at every temperature. Anharmonicity, the long free paths of sound waves, any electrons' heat and a film's interfaces are left out.", "known_error": "It usually reads low, and it failed its check on films. For about 55 bulk oxide glasses at room temperature, it gave a median 0.8 of the measured value, and 0.65 to 1.1 for eight in ten. About a quarter of those were measured as diffusivities, which we multiplied by our own heat capacities. For 19 oxide and nitride films the median was 0.8 too, but that range was 0.5 to 1.6, and it predicted the changes between one laboratory's films no better than assuming none. In–Zn and In–Ga–Zn oxides read 0.45 to 0.75, and no oxide of Hf or Zr could be checked. Other temperatures are nearly unchecked, and the cold values can be much lower still, as Si₃N₄'s was at 100 K.", "at_300_k_w_per_m_k": 1.13, "along_x_y_and_z_at_300_k_w_per_m_k": [1.11, 1.11, 1.16], "by_temperature_w_per_m_k": {"100 K": 0.439, "150 K": 0.689, "200 K": 0.878, "250 K": 1.02, "300 K": 1.13, "400 K": 1.27, "500 K": 1.36, "600 K": 1.42}}, "dielectric_response": {"method": "Perturbation theory in r²SCAN+rVV10 by our DFT code, on a shifted 2×2×2 mesh, with the ions' part from the harmonic modes at Γ. One soft mode can dominate that part in a cell.", "known_error": "These weren't themselves checked against measurements. In 356 oxide cells both constants were a median 2% above those of a method in VASP, whose static constant erred by about 25% against measured oxides. That one was 1.6 to 1.8 times too high for five of nine films with much La or Zr, and only 0.4 to 0.6 of the four highest measured constants, those of Nb₂O₅, SrTa₂O₆, LaLuO₃ and a bismuth borate.", "electronic_dielectric_constant": 3.32, "static_dielectric_constant": 7.25, "mean_born_charges_e": {"N": -2.27, "O": -1.9, "Si": 3.25, "Y": 3.64}}, "run_times": ["r²SCAN+rVV10 relaxation, perturbation theory with a field and Allen–Feldman sums in our DFT code (98 atoms): 360 s on 16 vCPUs (AMD EPYC)."]}